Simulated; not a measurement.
{"series": "B in place of C at the dislocations of 4H-SiC", "what_changes": "the dislocation", "about": "These values are gathered from the members' own records, and the series may have further members that aren't given here. A pair of members is compared in the methods that have both. The methods disagree on it if two put it in opposite orders, each by more than any stated margin, and it's otherwise too close to tell if one is within that margin. Signs are counted likewise. A percentage is null where the mean size is within the margin. Agreement between methods doesn't show that they're right.", "quantities": [{"quantity": "the binding energy at the best place found, with the Fermi level at mid-gap unless a note says otherwise, in eV (positive for attraction)", "methods_and_checks": ["Plane-wave PAW DFT, on periodic arrays of dislocations 1 to 4 nm apart. r²SCAN relaxed the structures, and the other methods are single points. This kind of calculation missed its small check against measurements. In Si, r²SCAN binds neutral O 44% and neutral B 90% more strongly than measured, and neutral Au 53% more weakly, though measurements average over sites. A weaker check of sites, mostly against images of nitride alloys, passed with 9 of 10: in eight cases in GaN, AlN and diamond (four from one experiment) r²SCAN puts the solute on the observed side of the core, as its size alone would, and in GaN it picks the dislocation that gathers more Al, but not the one that gathers more Mg. Binding energies in other hosts, and the charge levels, are unchecked."], "members": [{"member": "basal 30° Shockley partial (C core)", "note": "Its charge is −1 at the core and −1 in the perfect crystal.", "r²SCAN": 0.89, "HSE06": 0.88, "dielectric-dependent r²SCAN hybrid": 0.91}, {"member": "basal 30° Shockley partial (Si core)", "note": "Its charge is −1 at the core and −1 in the perfect crystal.", "r²SCAN": 0.53, "HSE06": 0.54, "dielectric-dependent r²SCAN hybrid": 0.55}, {"member": "basal 90° Shockley partial (C core; double period)", "note": "Its charge is −1 at the core and −1 in the perfect crystal.", "r²SCAN": 1.29, "HSE06": 1.28, "dielectric-dependent r²SCAN hybrid": 1.31}, {"member": "basal 90° Shockley partial (C core; single period)", "note": "Its charge is −1 at the core and −1 in the perfect crystal.", "r²SCAN": 1.11, "HSE06": 1.09, "dielectric-dependent r²SCAN hybrid": 1.13}, {"member": "basal 90° Shockley partial (Si core; double period)", "note": "Its charge is −1 at the core and −1 in the perfect crystal.", "r²SCAN": 0.94, "HSE06": 0.97, "dielectric-dependent r²SCAN hybrid": 0.97}, {"member": "basal 90° Shockley partial (Si core; single period)", "note": "Its charge is −1 at the core and −1 in the perfect crystal. Its record lists doubts.", "r²SCAN": 0.94, "HSE06": 0.97, "dielectric-dependent r²SCAN hybrid": 0.97}, {"member": "Frank partial of vacancy type (C core)", "note": "Its charge is 0 at the core and −1 in the perfect crystal. Its record lists doubts.", "r²SCAN": 2.25, "HSE06": 2.24, "dielectric-dependent r²SCAN hybrid": 2.3}, {"member": "Frank partial of vacancy type (Si core)", "note": "Its charge is −1 at the core and −1 in the perfect crystal.", "r²SCAN": 1.16, "HSE06": 1.18, "dielectric-dependent r²SCAN hybrid": 1.21}, {"member": "threading edge (a-type) dislocation", "note": "Its charge is +1 at the core and −1 in the perfect crystal. In r²SCAN the clean cell would itself take up charge at that Fermi level, so the neutral line isn't the true reference there. Its record lists other doubts.", "r²SCAN": 2.64, "HSE06": 2.99, "dielectric-dependent r²SCAN hybrid": 2.74}], "agreement": {"margin": 0.03, "all methods": {"on_each_member's_sign": {"agree": 9, "disagree": 0}, "on_each_pair's_order": {"agree": 35, "disagree": 0, "too_close_to_tell": 1}}, "HSE06 against r²SCAN": {"on_each_member's_sign": {"agree": 9, "disagree": 0}, "on_each_pair's_order": {"agree": 35, "disagree": 0, "too_close_to_tell": 1}, "mean_difference": 0.0433, "mean_absolute_difference_as_percent_of_the_mean_size": 4.2, "mean_absolute_difference_in_changes_between_members_as_percent_of_their_mean_size": 12.7}, "dielectric-dependent r²SCAN hybrid against r²SCAN": {"on_each_member's_sign": {"agree": 9, "disagree": 0}, "on_each_pair's_order": {"agree": 35, "disagree": 0, "too_close_to_tell": 1}, "mean_difference": 0.0378, "mean_absolute_difference_as_percent_of_the_mean_size": 2.9, "mean_absolute_difference_in_changes_between_members_as_percent_of_their_mean_size": 3.6}}}]}